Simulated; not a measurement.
{"formula": "Zn2VN3", "space_group": "Cmc2_1", "property": "point defect", "of": {"defect": "Zn on N's site", "site": ["N", "4a", 0, 0.3548, 0.8453]}, "method": {"name": "DD-RSH-CAM supercell at one k-point, with the atoms held where r²SCAN left them after a search in PBEsol, and corrected for its size", "program": "Our DFT code for the hybrid's energies, with VASP 6.6.1 for the search and the defect's orbitals, our DFT code for the band gap and the permittivities, and pydefect 0.10.1 for the correction", "known_error": "This sort of defect wasn't checked systematically, but donors' levels deeper than 0.1 eV were 0.4 eV from measured ones on average, and anion vacancies' 0.2 eV. Those checks against measurement, and any on this hybrid's levels in the notes, took its energies from VASP, and weren't repeated with our DFT code's, which are used here."}, "notes": ["The remaining notes are on the crystal's structure and ground state.", "The gap in r²SCAN is typically 20 to 30% too narrow, by our tests."], "caution": "Some of these results are doubtful; see the notes after them.", "values": {"host_band_gap_eV": 2.76, "stable_charges": [3, 2, 1, 0], "further_charges_may_be_stable": true, "transition_levels": [{"charges": "+3/+2", "above_valence_band_eV": 0.99, "below_conduction_band_eV": 1.76}, {"charges": "+2/+1", "above_valence_band_eV": null, "below_conduction_band_eV": null}, {"charges": "+1/0", "above_valence_band_eV": null, "below_conduction_band_eV": null}]}, "structure": {"cell": {"a": 9.475, "b": 5.555, "c": 5.225}, "sites": [["Zn", "8b", 0.1665, 0.1642, 0], ["V", "4a", 0, 0.337, 0.4885], ["N", "4a", 0, 0.3548, 0.8453], ["N", "8b", 0.1524, 0.1803, 0.3869]], "relaxed_in": "r²SCAN", "starting_structure": "a calculated one from the Materials Project"}, "ground_state": {"method": "r²SCAN", "program": "our DFT code", "energy_above_hull_meV_per_atom": 0, "magnetic_order": "none"}, "notes_on_the_results": {"notes": ["Charges from +3 to −3 were calculated, in a supercell of 72 atoms whose images lie 9.5 Å apart. There, at one mean-value k-point, away from Γ, VASP relaxed 23 defect structures with PBEsol, and then, with r²SCAN, the best at each charge that the defect held. A relaxation stops, often at its first step in the second functional, once it is predicted to gain under 4 meV more in the first or 8 meV in the second, and that gain is counted. One that runs out of steps may have up to 50 meV left. The size correction (after Kumagai and Oba) uses a static permittivity of 14.6 to 17.3 by axis. Of two sites it is on the one that is lowest at a charge of −3, by 0.52 eV in PBEsol. Its other charges were started only there, and on another site its levels may differ.", "VASP then ran DD-RSH-CAM on five of the defect's structures and on the perfect cell, with the atoms held. Those are the states that were stable in r²SCAN or might become so, and the hybrid hasn't tested any other charge. The valence-band top is the perfect cell's highest level, moved by r²SCAN's step from its k-point to the true top, and the gap of 2.8 eV is DD-RSH-CAM's by our DFT code. DD-RSH-CAM's share of exact exchange falls from 100% at short range to 12% at long range, which is the inverse of the crystal's electronic permittivity, and is half way between at 0.3 Å. Where a band edge is made of d levels whose shell isn't full, DD-RSH-CAM's gap can be far too wide: by 1 to 3 eV in the monoxides from MnO to NiO (Liu et al., 2020, J. Phys.: Condens. Matter 32, 015502). In our tests it is 0.7 eV too wide in TiO₂, whose shell is empty, and in LiCoO₂, whose cobalt has no moment, it is 6.5 eV where HSE06 gives 4.2. Our DFT code then ran each of VASP's DD-RSH-CAM supercells again, with its own PAW files, starting from VASP's spins, and sought no other spin. The hybrid's energies and forces, the potentials for its size corrections and the perfect cell's levels are all our DFT code's. VASP's runs give only the shapes and heights of the defect's orbitals, which decide whether a state counts, and the atoms' shares of the spin.", "A carrier that is widely spread in r²SCAN isn't shown to be localised in the hybrid. In so small a cell its exchange with itself and the size correction then make its level too deep, so that isn't settled.", "As the Fermi level rises through the gap, the defect's charge seems to go from +3 to +2, then +1, then 0. (+3/+2) lies 0.99 eV above the valence-band top and 1.76 eV below the conduction-band bottom. No negative state was found to be stable in the gap.", "At a charge of 0, with one unpaired electron and 81% of the atoms' spin on three V, it has 2 N at 2.18 to 2.42 Å, 2 V at 2.45 to 2.61 Å and 2 Zn at 2.46 to 2.49 Å, where N had 2 V at 1.87 Å and 2 Zn at 2.06 Å, and lies 0.8 Å off the site, and one V atom has moved 1.2 Å away from the defect's site. At a charge of +1, with two unpaired electrons and 78% of the atoms' spin on three V, it has 2 N at 2.17 to 2.47 Å, 2 Zn at 2.45 to 2.50 Å and 2 V at 2.47 to 2.63 Å, where N had 2 V at 1.87 Å and 2 Zn at 2.06 Å, and lies 0.8 Å off the site, and one V atom has moved 1.2 Å away from the defect's site. At a charge of +2, with one unpaired electron and 68% of the atoms' spin on two V, it has 2 N at 2.16 to 2.46 Å, 2 Zn at 2.47 to 2.54 Å and 1 V at 2.48 Å, where N had 2 V at 1.87 Å and 2 Zn at 2.06 Å (of which 1 V is now 2.68 Å away), and lies 0.9 Å off the site, and one V atom has moved 1.2 Å away from the defect's site. At a charge of +3, it has 4 N at 2.30 to 2.55 Å, 2 Zn at 2.45 Å and 1 V at 2.55 Å, where N had 2 V at 1.87 Å and 2 Zn at 2.06 Å (of which 1 V is now 2.91 Å away), and lies 1.1 Å off the site, and one V atom has moved 1.1 Å away from the defect's site.", "At a charge of 0, DD-RSH-CAM leaves a force of 1.9 eV/Å, net of any in the perfect cell, on an atom, so that state might gain up to some tenths of an eV by relaxing.", "No charge more positive than +3 was calculated, though it may reach one, so a level may be missing. Each charge's spin was chosen at a k-point that splits degenerate levels, and in PBEsol unless another came close there, so a higher one may be the true one. Only the nearest neighbours are listed, so longer bonds may be left out.", "The study in r²SCAN has these doubts, which the hybrid hasn't tested. A separate search, for the crystal's doping limits, found this defect lower, with a formation energy at the valence-band top of −0.70 eV at a charge of +4, −1.08 eV at +3 and 0.06 eV at +2, though perhaps on another site. So a stable charge or a level may be missing or wrong here.", "At some charges this defect may have a lower structure than the one that is described here, on this site or another. So the values that this is likeliest to change aren't given, and the others are for the structures that were found."]}, "run_times": {"this_property": ["Our DFT code, r²SCAN DFPT permittivity and Born charges with their ground state (12 atoms, 5×5×5 k-mesh, further k-points of its own for the field's response): 53 s on 4 vCPUs (Intel Xeon Platinum 8259CL).", "Our DFT code, RPA@r²SCAN dielectric matrix at one q-point with its ground state (12 atoms, 4 k-points, 1,234 empty bands, 150 eV screening cutoff): 16 s on 16 vCPUs (AMD EPYC).", "Our DFT code, DD-RSH-CAM single point (12 atoms, 5×5×5 k-mesh): 47 s on 16 vCPUs (AMD EPYC).", "Our DFT code, DD-RSH-CAM's screened stand-in single point with band energies (12 atoms, 5×5×5 k-mesh, bands at 5 k-points): 1.8 min on 16 vCPUs (AMD EPYC).", "Our DFT code, r²SCAN single point (12 atoms, 72 k-points): 14 s on 4 vCPUs (Intel Xeon).", "Our DFT code, HSE06 single point with band energies (12 atoms, 5×5×5 k-mesh, bands at 5 k-points): 86 s on 16 vCPUs (AMD EPYC).", "Our DFT code, r²SCAN single point with band energies (12 atoms, 126 k-points, bands at 4 k-points): 11 s on 4 vCPUs (Intel Xeon 6975P-C).", "Our DFT code, r²SCAN DFPT Γ-point phonons, permittivity and Born charges with their ground state (12 atoms, 5×5×5 k-mesh, further k-points of its own for the field's response): 2.1 min on 4 vCPUs (Intel Xeon 6975P-C).", "pydefect, finite-size charge corrections, 32 runs: 2 to 3 s each on 4 vCPUs, summing to 74 s.", "Our DFT code, DD-RSH-CAM single point of a supercell, 6 runs (72 atoms, 1 k-point): from 2.6 min to 18 min (spin-polarised) on 4 vCPUs (Intel Xeon), summing to 62 min.", "Its runs, timed or not, include those on the perfect crystal, and the semilocal search for the defect's structures."]}}